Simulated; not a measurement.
{"formula": "Sc3Pd2Ge4", "space_group": "C2/m", "property": "orbital make-up of the electronic states", "method": {"name": "r²SCAN, with Löwdin's projections of the states", "program": "our DFT code", "known_error": "In our tests on 61 crystals, our DFT code and VASP agreed within 0.05 eV on a centre and 1 point on a share nine times in ten, but another choice of orbitals often changes a share by 10 to 60% of itself, and typically moves a centre by 0.1 eV, or by 0.3 for an early metal's d and 0.7 for a metal's p."}, "notes": ["Our DFT code projects the states on free atoms' orbitals, made orthogonal by Löwdin's method, and our own script averages over energy, so counts and shares are approximate.", "A shell's centre is the mean energy of the middle 80% of its filled states, over all its element's atoms, and its marks are the means around their 10% and 90% points. Its count includes its share of the bonds, so a formally empty shell has one too.", "Energies are from the Fermi level, and states are counted down to −12 eV, or −17 for Sc 3d, Ge 4s and Ge 4p. A shell may have gaps between its marks, so its centre is a mean and needn't be a level. Weight in a distant band can pull a mark far out, and the centre too.", "Densities of states are of both spins, and are converged to about 5%, except beside narrow peaks and in dips. Those at the Fermi level are averaged over about 0.1 eV, so beside a steep edge they take in its tail.", "The rest of the states lies in shells that aren't named, such as most elements' outer s, or in no orbital, as between the atoms. Most metals' empty p shells aren't projected on, so their neighbours' counts and shares take in part of that weight.", "The d shell of Sc is wide enough to take in part of the neighbours' states, so its weight in the filled states and at the Fermi level can be too high."], "structure": {"cell": {"a": 10.539, "b": 4.082, "c": 7.94, "beta": 109.44}, "sites": [["Sc", "2a", 0, 0, 0], ["Sc", "4i", 0.372, 0, 0.3076], ["Pd", "4i", 0.3091, 0, 0.6368], ["Ge", "4i", 0.0676, 0, 0.3924], ["Ge", "4i", 0.2965, 0, 0.9402]], "relaxed_in": "r²SCAN", "starting_structure": "a calculated one from the Alexandria database"}, "values": {"filled_shells": {"Sc 3d": {"electrons_per_atom": 1.9, "centre_eV": -2.03, "lower_mark_eV": -6.5, "upper_mark_eV": -0.3}, "Pd 4d": {"electrons_per_atom": 9.3, "centre_eV": -3.75, "lower_mark_eV": -5.2, "upper_mark_eV": -1.8}, "Ge 4s": {"electrons_per_atom": 1.4, "centre_eV": -9.05, "lower_mark_eV": -11.1, "upper_mark_eV": -3.9}, "Ge 4p": {"electrons_per_atom": 3.1, "centre_eV": -3.28, "lower_mark_eV": -6.6, "upper_mark_eV": -0.8}}, "states_at_the_fermi_level_per_eV_per_atom": 0.33, "mean_states_per_eV_per_atom_in_ranges_from_the_fermi_level": {"−1.5 to 0 eV": 0.54, "−0.3 to 0 eV": 0.43, "0 to 0.3 eV": 0.29, "0 to 1.5 eV": 0.45}, "shares_at_the_fermi_level_percent": {"Sc 3d": 51, "Ge 4p": 28, "Pd 4d": 13, "Ge 4s": 3, "the rest": 5}, "states_at_the_fermi_level_per_eV_per_atom_of_its_element": {"Sc 3d": 0.5, "Pd 4d": 0.19, "Ge 4s": 0.02, "Ge 4p": 0.21}}, "ground_state": {"method": "r²SCAN", "program": "our DFT code", "energy_above_hull_meV_per_atom": 53, "magnetic_order": "none"}, "notes_on_the_results": {"notes": ["Within 1.5 eV of the Fermi level the density of states, per eV and atom and averaged over about 0.1 eV, is highest (0.72) at +1.10 eV. Within 1.5 eV of the Fermi level it is lowest (0.28) at +0.25 eV."]}, "run_times": {"this_property": ["Our DFT code, r²SCAN single point with density of states (9 atoms, 500 k-points, 2,601-point k-mesh for the density of states): 44 s on 16 vCPUs (AMD EPYC)."]}}